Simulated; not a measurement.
{"material": "RuAl(110) on ZrO₂(101) (tetragonal zirconia structure)", "family": "metal films on oxides and halides", "design": {"metal": "RuAl(110)", "substrate": "t-ZrO2(101)"}, "interface": "RuAl(110) on ZrO₂(101) (tetragonal zirconia structure)", "metal_structure": "caesium chloride", "model": "A clean film on a clean face, at 0 K. It is strained to a common cell with at least six of its atoms to a layer, and never to a smaller one or a multiple of that, even where the two lattices match, so it usually meets the face at many different sites. The work of adhesion is the work to part them, or twice the metal's surface energy if that is less. The contact angle follows from it by the Young–Dupré equation.", "method": "r²SCAN+rVV10 with PAW at 450 eV, in the DFT code. The learned potential PET-MAD searched for the face's reconstruction and the film's placing, and DFT relaxed the lowest that it found, with the ceramic's lower half held and the film's outer layers rigid. There is no dipole correction. Each material's crystal and surface energy, and an insulator's band edges, were calculated once beforehand, and aren't among this design's timed runs.", "check_against_measurements": {"summary": "The work of adhesion was compared with published wetting, mostly read at second hand (Harding 1970, Ogino 1973, Li 1992, Gladkikh 2015, and others). Nearly all is of liquid drops, whose works were divided by 0.78, the median ratio of the liquids' measured tensions to the calculated surface energies. On 46 pairs, changes were 0.73 J/m² off, against 0.84 for predicting none, but changes of substrate alone were no better than predicting none, and Fe, Co and Ni on silica came out about 1 J/m² too low. So the least change is supported only for a change of metal. A single contact angle, fitted to all pairs, does better, at 0.60. Pairs that reacted in the laboratory were left out, though some are allowed here, such as Ti on MgO. The angle was not scored, and the height and the barrier are unchecked. Three pairs that were found later, on Y₂O₃ and BaTiO₃, were missed by 0.4 to 0.6 J/m², and leave those figures nearly as they are. Only 16 of the listed crystals were compared, so the rest are unchecked, as are films of Sb, Bi and compounds.", "properties": {"work of adhesion": {"bar": "missed, with an error in a change of 0.73 J/m² where at most 0.45 was allowed, and 73% of signs right where 80% were needed", "least_change_taken_as_resolved": "0.8 J/m²"}}, "failed": {"a work of adhesion's change between two substrates": "an error in a change of 0.68 J/m², against a bar of 0.45 and 0.60 for predicting no change"}}, "warnings": ["The film is perfectly ordered, and none of its elements is let gather at a face. Its contact angle is only formal."], "work_of_adhesion_J_per_m2": 1.51, "work_to_part_J_per_m2": 1.51, "work_to_part_before_sides_relax_J_per_m2": 2.33, "work_to_part_by_PET_MAD_J_per_m2": 1.25, "given_back_as_sides_relax_J_per_m2": {"film": 0.2, "ceramic": 0.63}, "contact_angle_degrees": 116, "metal_surface_energy_J_per_m2": 2.7, "ceramic_surface_energy_mean_of_both_faces_J_per_m2": 1.48, "first_layer_above_highest_ceramic_atom_angstrom": 1.28, "first_layer_to_nearest_ceramic_atom": {"Al–O": {"least_angstrom": 1.84, "mean_angstrom": 2.17, "film_atoms": 9, "film_atoms_near_the_least": 7, "near_means_within_angstrom": 0.35}, "Al–Zr": {"least_angstrom": 2.95, "mean_angstrom": 3.1, "film_atoms": 9, "film_atoms_near_the_least": 8, "near_means_within_angstrom": 0.35}, "Ru–O": {"least_angstrom": 2.12, "mean_angstrom": 2.27, "film_atoms": 9, "film_atoms_near_the_least": 8, "near_means_within_angstrom": 0.35}, "Ru–Zr": {"least_angstrom": 2.75, "mean_angstrom": 2.92, "film_atoms": 9, "film_atoms_near_the_least": 9, "near_means_within_angstrom": 0.35}}, "in_the_top_angstrom_of_a_cell_of_the_bare_face": "2 O and 2 Zr", "area_angstrom2": 113.6, "film_principal_strains": [0.0436, -0.0353], "angle_as_laid_between_film_shortest_in_plane_bond_and_face_shortest_repeat_degrees": 41.3, "k_mesh": [3, 2, 1], "electron_barrier_with_HSE06_edges_eV": 1.81, "ceramic_HSE06_gap_on_its_mesh_eV": 5.71, "barrier_range_over_the_middle_atoms_eV": 0.65, "barrier_definition": "The bulk's HSE06 conduction edge, lined up on the electrostatic potential at the slab's middle atoms, less the slab's r²SCAN+rVV10 Fermi level. The range is the span of those atoms' line-ups. That span is between single sites of a thin, relaxed slab, and isn't the mean's error. In 173 test designs the innermost atoms alone moved the mean by at most about 0.25 eV.", "bulk_HSE06_and_r2SCAN_edges_seconds_on_16_CPUs": 43, "crystals": ["RuAl is indexed in Pm-3m, with a = 2.977 Å, as DFT relaxed it. It started from the Crystallography Open Database's entry 1527371, which PET-MAD relaxed first."], "structure_relaxed_by_PET_MAD": {"cell_angstrom": [[-6.321, -7.187, 0.0], [6.321, -10.78, 0.0], [0.0, 0.0, 26.823]], "elements": ["O", "O", "O", "O", "O", "O", "O", "O", "O", "O", "Zr", "Zr", "Zr", "Zr", "Zr", "Zr", "Zr", "Zr", "Zr", "Zr", "O", "O", "O", "O", "O", "O", "O", "O", "O", "O", "O", "O", "O", "O", "O", "O", "O", "O", "O", "O", "Zr", "Zr", "Zr", "Zr", "Zr", "Zr", "Zr", "Zr", "Zr", "Zr", "O", "O", "O", "O", "O", "O", "O", "O", "O", "O", "O", "O", "O", "O", "O", "O", "O", "O", "O", "O", "Zr", "Zr", "Zr", "Zr", "Zr", "Zr", "Zr", "Zr", "Zr", "Zr", "O", "O", "O", "O", "O", "O", "O", "O", "O", "O", "Al", "Al", "Al", "Al", "Al", "Al", "Al", "Al", "Al", "Ru", "Ru", "Ru", "Ru", "Ru", "Ru", "Ru", "Ru", "Ru", "Al", "Al", "Al", "Al", "Al", "Al", "Al", "Al", "Al", "Ru", "Ru", "Ru", "Ru", "Ru", "Ru", "Ru", "Ru", "Ru", "Al", "Al", "Al", "Al", "Al", "Al", "Al", "Al", "Al", "Ru", "Ru", "Ru", "Ru", "Ru", "Ru", "Ru", "Ru", "Ru", "Al", "Al", "Al", "Al", "Al", "Al", "Al", "Al", "Al", "Ru", "Ru", "Ru", "Ru", "Ru", "Ru", "Ru", "Ru", "Ru"], "positions_angstrom": [[-1.021, -12.389, 5.5], [-1.021, -8.796, 5.5], [-1.021, -5.202, 5.5], [-1.021, -1.609, 5.5], [-1.021, -15.983, 5.5], [1.806, -7.143, 5.751], [1.806, -3.549, 5.751], [-4.515, -7.143, 5.751], [1.806, -14.33, 5.751], [1.806, -10.736, 5.751], [0.832, -5.314, 6.36], [0.832, -1.721, 6.36], [0.832, -16.095, 6.36], [0.832, -12.501, 6.36], [0.832, -8.908, 6.36], [4.074, -7.261, 6.455], [-2.247, -10.854, 6.455], [-2.247, -7.261, 6.455], [-2.247, -3.668, 6.455], [4.074, -10.854, 6.455], [-3.082, -12.584, 7.049], [-3.082, -8.99, 7.049], [-3.082, -5.397, 7.049], [3.239, -12.584, 7.049], [3.239, -8.99, 7.049], [-0.366, -14.265, 7.276], [-0.366, -10.671, 7.276], [-0.366, -7.078, 7.276], [-0.366, -3.484, 7.276], [5.955, -10.671, 7.276], [1.065, -5.293, 8.438], [-5.256, -8.886, 8.438], [1.065, -16.073, 8.438], [1.065, -12.48, 8.438], [1.065, -8.886, 8.438], [3.822, -7.187, 8.737], [-2.499, -10.78, 8.737], [-2.499, -7.187, 8.737], [-2.499, -3.594, 8.737], [3.822, -10.78, 8.737], [2.968, -5.39, 9.327], [-3.353, -8.984, 9.327], [-3.353, -5.39, 9.327], [2.968, -12.577, 9.327], [2.968, -8.984, 9.327], [-0.192, -14.374, 9.327], [-0.192, -10.78, 9.327], [-0.192, -7.187, 9.327], [-0.192, -3.594, 9.327], [6.129, -10.78, 9.327], [-1.088, -12.594, 9.901], [-1.054, -8.952, 9.938], [-1.075, -5.371, 9.89], [-1.051, -1.814, 9.996], [-1.06, -16.121, 9.971], [1.747, -7.147, 10.208], [1.675, -3.497, 10.172], [-4.59, -7.048, 10.227], [1.721, -14.329, 10.204], [1.609, -10.791, 10.29], [-3.23, -12.394, 11.457], [-3.213, -8.994, 11.45], [-3.08, -5.183, 11.595], [3.128, -12.558, 11.467], [3.149, -9.142, 11.389], [-0.319, -14.294, 11.718], [-0.832, -10.79, 11.758], [-0.432, -7.123, 11.664], [-0.407, -3.652, 11.793], [5.832, -10.75, 11.571], [-1.344, -12.626, 12.377], [-1.283, -8.926, 12.396], [-1.217, -5.456, 12.462], [-1.217, -1.732, 12.265], [5.078, -8.908, 12.235], [1.856, -7.241, 12.247], [1.786, -3.572, 12.191], [-4.452, -7.164, 12.294], [1.86, -14.335, 12.293], [2.058, -10.785, 12.37], [1.114, -5.409, 13.083], [0.908, -1.718, 12.805], [0.932, -16.169, 12.689], [0.926, -12.482, 13.021], [0.894, -9.014, 12.699], [3.773, -7.302, 12.902], [-3.089, -10.562, 13.701], [-2.576, -7.272, 13.307], [-2.584, -3.106, 13.615], [3.953, -10.785, 13.301], [-6.088, -18.679, 15.007], [-0.538, -14.263, 15.134], [-1.284, -17.135, 15.055], [2.866, -18.223, 15.06], [-1.953, -19.906, 15.139], [2.169, -21.029, 15.184], [-2.771, -22.608, 15.074], [-4.851, -13.09, 14.965], [-5.438, -15.939, 14.832], [-1.537, -9.608, 15.063], [-2.17, -12.198, 14.985], [-2.984, -14.979, 14.896], [1.088, -16.242, 14.789], [-3.699, -17.825, 15.11], [0.479, -19.164, 14.852], [-4.418, -20.578, 14.942], [-0.258, -21.926, 15.038], [-1.046, -24.734, 14.932], [-1.968, -10.912, 17.166], [-2.673, -13.677, 17.065], [-3.371, -16.432, 17.116], [0.824, -17.672, 17.019], [-4.069, -19.266, 17.128], [0.13, -20.463, 17.092], [1.518, -14.873, 17.04], [-0.601, -23.308, 17.087], [-1.272, -26.073, 17.108], [-5.808, -17.25, 17.103], [-0.196, -12.871, 17.133], [-0.916, -15.691, 17.143], [-3.083, -24.054, 17.111], [-1.578, -18.48, 17.138], [2.596, -19.657, 17.132], [-2.343, -21.278, 17.133], [1.865, -22.499, 17.095], [-5.153, -14.486, 17.057], [-6.188, -18.676, 19.218], [-0.57, -14.284, 19.218], [-1.272, -17.079, 19.218], [2.942, -18.277, 19.218], [-1.974, -19.874, 19.218], [2.24, -21.072, 19.218], [-2.677, -22.669, 19.218], [-4.784, -13.086, 19.218], [-5.486, -15.881, 19.218], [-1.623, -9.492, 19.218], [-2.325, -12.288, 19.218], [-3.028, -15.082, 19.218], [1.186, -16.28, 19.218], [-3.73, -17.877, 19.218], [0.484, -19.075, 19.218], [-4.432, -20.672, 19.218], [-0.218, -21.87, 19.218], [-0.921, -24.665, 19.218], [-1.974, -10.89, 21.323], [-2.677, -13.685, 21.323], [-3.379, -16.48, 21.323], [0.835, -17.678, 21.323], [-4.081, -19.275, 21.323], [0.133, -20.473, 21.323], [1.538, -14.883, 21.323], [-0.57, -23.268, 21.323], [-1.272, -26.063, 21.323], [-5.837, -17.278, 21.323], [-0.218, -12.886, 21.323], [-0.921, -15.681, 21.323], [-3.028, -24.066, 21.323], [-1.623, -18.476, 21.323], [2.591, -19.674, 21.323], [-2.325, -21.271, 21.323], [1.889, -22.469, 21.323], [-5.135, -14.484, 21.323]]}, "structure_relaxed_by_DFT": {"cell_angstrom": [[-6.321, -7.187, 0.0], [6.321, -10.78, 0.0], [0.0, 0.0, 26.823]], "elements": ["O", "O", "O", "O", "O", "O", "O", "O", "O", "O", "Zr", "Zr", "Zr", "Zr", "Zr", "Zr", "Zr", "Zr", "Zr", "Zr", "O", "O", "O", "O", "O", "O", "O", "O", "O", "O", "O", "O", "O", "O", "O", "O", "O", "O", "O", "O", "Zr", "Zr", "Zr", "Zr", "Zr", "Zr", "Zr", "Zr", "Zr", "Zr", "O", "O", "O", "O", "O", "O", "O", "O", "O", "O", "O", "O", "O", "O", "O", "O", "O", "O", "O", "O", "Zr", "Zr", "Zr", "Zr", "Zr", "Zr", "Zr", "Zr", "Zr", "Zr", "O", "O", "O", "O", "O", "O", "O", "O", "O", "O", "Al", "Al", "Al", "Al", "Al", "Al", "Al", "Al", "Al", "Ru", "Ru", "Ru", "Ru", "Ru", "Ru", "Ru", "Ru", "Ru", "Al", "Al", "Al", "Al", "Al", "Al", "Al", "Al", "Al", "Ru", "Ru", "Ru", "Ru", "Ru", "Ru", "Ru", "Ru", "Ru", "Al", "Al", "Al", "Al", "Al", "Al", "Al", "Al", "Al", "Ru", "Ru", "Ru", "Ru", "Ru", "Ru", "Ru", "Ru", "Ru", "Al", "Al", "Al", "Al", "Al", "Al", "Al", "Al", "Al", "Ru", "Ru", "Ru", "Ru", "Ru", "Ru", "Ru", "Ru", "Ru"], "positions_angstrom": [[-1.021, -12.389, 5.5], [-1.021, -8.796, 5.5], [-1.021, -5.202, 5.5], [-1.021, -1.609, 5.5], [-1.021, -15.983, 5.5], [1.806, -7.143, 5.751], [1.806, -3.549, 5.751], [-4.515, -7.143, 5.751], [1.806, -14.33, 5.751], [1.806, -10.736, 5.751], [0.832, -5.314, 6.36], [0.832, -1.721, 6.36], [0.832, -16.095, 6.36], [0.832, -12.501, 6.36], [0.832, -8.908, 6.36], [4.074, -7.261, 6.455], [-2.247, -10.854, 6.455], [-2.247, -7.261, 6.455], [-2.247, -3.668, 6.455], [4.074, -10.854, 6.455], [-3.082, -12.584, 7.049], [-3.082, -8.99, 7.049], [-3.082, -5.397, 7.049], [3.239, -12.584, 7.049], [3.239, -8.99, 7.049], [-0.366, -14.265, 7.276], [-0.366, -10.671, 7.276], [-0.366, -7.078, 7.276], [-0.366, -3.484, 7.276], [5.955, -10.671, 7.276], [1.065, -5.293, 8.438], [-5.256, -8.886, 8.438], [1.065, -16.073, 8.438], [1.065, -12.48, 8.438], [1.065, -8.886, 8.438], [3.822, -7.187, 8.737], [-2.499, -10.78, 8.737], [-2.499, -7.187, 8.737], [-2.499, -3.594, 8.737], [3.822, -10.78, 8.737], [2.968, -5.39, 9.327], [-3.353, -8.984, 9.327], [-3.353, -5.39, 9.327], [2.968, -12.577, 9.327], [2.968, -8.984, 9.327], [-0.192, -14.374, 9.327], [-0.192, -10.78, 9.327], [-0.192, -7.187, 9.327], [-0.192, -3.594, 9.327], [6.129, -10.78, 9.327], [-1.104, -12.59, 9.871], [-1.067, -8.949, 9.872], [-1.079, -5.374, 9.855], [-1.06, -1.816, 9.944], [-1.069, -16.125, 9.925], [1.748, -7.142, 10.206], [1.676, -3.508, 10.166], [-4.59, -7.063, 10.208], [1.73, -14.321, 10.181], [1.623, -10.777, 10.263], [-3.239, -12.414, 11.464], [-3.192, -8.99, 11.435], [-3.077, -5.206, 11.562], [3.14, -12.546, 11.456], [3.152, -9.114, 11.386], [-0.34, -14.299, 11.65], [-0.8, -10.769, 11.707], [-0.432, -7.133, 11.645], [-0.433, -3.665, 11.784], [5.802, -10.754, 11.528], [-1.301, -12.619, 12.336], [-1.284, -8.919, 12.398], [-1.219, -5.482, 12.477], [-1.216, -1.729, 12.268], [5.088, -8.924, 12.231], [1.905, -7.198, 12.245], [1.777, -3.557, 12.192], [-4.429, -7.145, 12.274], [1.872, -14.32, 12.262], [2.057, -10.768, 12.363], [1.103, -5.385, 13.125], [0.906, -1.703, 12.708], [0.928, -16.15, 12.596], [0.921, -12.487, 12.949], [0.916, -8.98, 12.737], [3.818, -7.281, 12.91], [-3.114, -10.536, 13.701], [-2.583, -7.27, 13.317], [-2.62, -3.095, 13.613], [3.95, -10.746, 13.293], [-6.06, -18.708, 15.018], [-0.552, -14.261, 15.133], [-1.26, -17.213, 15.031], [2.816, -18.23, 15.057], [-1.968, -19.935, 15.13], [2.136, -21.028, 15.165], [-2.804, -22.642, 15.076], [-4.855, -13.149, 14.977], [-5.443, -15.947, 14.765], [-1.53, -9.652, 15.036], [-2.173, -12.181, 14.96], [-3.006, -14.995, 14.902], [1.05, -16.235, 14.73], [-3.71, -17.815, 15.103], [0.438, -19.206, 14.8], [-4.42, -20.598, 14.952], [-0.266, -21.986, 14.958], [-1.061, -24.798, 14.932], [-1.964, -10.933, 17.171], [-2.672, -13.692, 17.057], [-3.37, -16.446, 17.122], [0.818, -17.703, 16.995], [-4.076, -19.284, 17.119], [0.119, -20.496, 17.062], [1.508, -14.894, 17.026], [-0.59, -23.323, 17.061], [-1.277, -26.095, 17.106], [-5.813, -17.257, 17.043], [-0.201, -12.879, 17.099], [-0.912, -15.727, 17.096], [-3.081, -24.073, 17.094], [-1.592, -18.51, 17.114], [2.597, -19.674, 17.101], [-2.349, -21.302, 17.102], [1.866, -22.521, 17.051], [-5.15, -14.528, 17.036], [-6.192, -18.694, 19.182], [-0.573, -14.302, 19.182], [-1.276, -17.097, 19.182], [2.938, -18.294, 19.182], [-1.978, -19.892, 19.182], [2.236, -21.089, 19.182], [-2.68, -22.686, 19.182], [-4.787, -13.104, 19.182], [-5.49, -15.899, 19.182], [-1.627, -9.51, 19.182], [-2.329, -12.305, 19.182], [-3.031, -15.1, 19.182], [1.183, -16.298, 19.182], [-3.734, -17.895, 19.182], [0.48, -19.093, 19.182], [-4.436, -20.69, 19.182], [-0.222, -21.888, 19.182], [-0.924, -24.683, 19.182], [-1.978, -10.908, 21.287], [-2.68, -13.703, 21.287], [-3.383, -16.498, 21.287], [0.832, -17.696, 21.287], [-4.085, -19.293, 21.287], [0.129, -20.49, 21.287], [1.534, -14.901, 21.287], [-0.573, -23.285, 21.287], [-1.276, -26.08, 21.287], [-5.841, -17.296, 21.287], [-0.222, -12.904, 21.287], [-0.924, -15.699, 21.287], [-3.031, -24.084, 21.287], [-1.627, -18.494, 21.287], [2.587, -19.692, 21.287], [-2.329, -21.289, 21.287], [1.885, -22.487, 21.287], [-5.138, -14.501, 21.287]]}, "notes_on_the_results": {"warnings": ["The ceramic's top, from which the height is taken, is at its highest O, and 0.56 Å above the bare face's. Of the atoms in its outer 1 Å, 5 of 10 O have risen by 0.15 to 0.56 Å, 3 of 10 Zr have risen by 0.14 to 0.28 Å, 4 of 10 O have sunk by 0.17 to 0.31 Å and 1 of 10 Zr has sunk by 0.10 Å. The rest have kept their heights within 0.1 Å."]}, "run_times": ["search of a film's placings with PET-MAD (162 atoms): 278 s on 16 vCPUs (AMD EPYC).", "r²SCAN+rVV10 relaxation of a slab, 5 runs (72 to 162 atoms): 49 to 528 s each on 16 vCPUs (AMD EPYC).", "r²SCAN+rVV10 levels of a slab (162 atoms): 111 s on 16 vCPUs (AMD EPYC)."]}